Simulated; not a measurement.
{"formula": "Cd4OF6", "space_group": "P4_2/nmc", "property": "large polarons", "method": {"name": "r²SCAN, by Fröhlich's model and Feynman's solution of it, from the band masses, the Born charges and the vibrations at Γ", "program": "dft", "known_error": "In our tests on six simple semiconductors and halides, the electrons' coupling lay within 20% of the value that follows from measurements in five (listed by Devreese, arXiv:cond-mat/0004497) and was half of it in CuCl (whose measured phonon we took from memory), and holes, edges of d or f bands and compounds of Pb, Bi or Po weren't tested."}, "notes": ["Masses are in electron masses, at the polar phonons' energy from each band edge, and α is the Fröhlich coupling. The model leaves out short-range forces, which can trap a carrier whatever its α.", "The remaining notes are on the crystal's structure and ground state.", "The gap of an oxide of Zn, Cd, In or tetravalent Sn in r²SCAN is often half the real one."], "caution": "The crystal's structure or ground state is in some doubt; see the notes after the results.", "values": {"electron_frohlich_coupling": 2.42, "electron_polaron_binding_meV": 112, "electron_polaron_mass_m_e": 0.6, "hole_frohlich_coupling": 10.3, "hole_polaron_binding_meV": null, "hole_polaron_mass_m_e": null, "mean_longitudinal_polar_phonon_meV": 45}, "structure": {"origin_choice": 2, "cell": {"a": 7.508, "c": 5.411}, "sites": [["Cd", "8g", 0.25, 0.002, 0.053], ["O", "2a", 0.75, 0.25, 0.75], ["F", "4d", 0.25, 0.25, 0.3232], ["F", "8f", 0.5372, 0.4628, 0.25]], "relaxed_in": "r²SCAN", "starting_structure": "a measured one from the Crystallography Open Database"}, "ground_state": {"method": "r²SCAN", "program": "dft", "energy_above_hull_meV_per_atom": 0, "magnetic_order": "none"}, "notes_on_the_results": {"notes": ["ε∞ is 2.91 and ε₀ is 8.45, and 1/ε∞ − 1/ε₀, as a mean over directions, is 0.226. The longitudinal polar modes that screen most lie between 35 and 63 meV.", "Electrons, at Γ: the conductivity mass is 0.37, and α uses ⟨√m⟩² = 0.37. Summed over the polar modes, α is 2.42, and with a mean phonon of 45 meV the length √(ħ/2mω) is 15.2 Å. The polaron is bound by 112 meV, and its mass is 0.60.", "Holes, at Z: the conductivity mass is 6.1, and α uses ⟨√m⟩² = 6.7, over 2 bands. Summed over the polar modes, α is 10.29, and with a mean phonon of 45 meV the length √(ħ/2mω) is 3.6 Å. The polaron is bound by 633 meV, and its mass is 1900. With the band's anisotropy, the coupling is taken to add to the polaron's mass as α = 12.22 would in a round band. The bands' mixing, which is left out, would make the polaron heavier. By direction and band, the masses run from about 2.6 to 31 or more, so one mass stands for them only roughly. The polaron's binding and mass count as no value, since so strongly coupled a carrier may well trap itself and hop, which a large polaron's model doesn't describe. At Γ the valence bands are within 0.03 eV of this edge, which a parabola with that conductivity mass wouldn't be, so the holes' values are rough.", "The remaining notes are on the crystal's structure and ground state.", "Learned potentials relaxed some other structures of this formula and put them higher, and DFT didn't calculate them, so one may still be lower."]}, "run_times": {"this_property": ["r²SCAN DFPT Γ-point phonons, permittivity and Born charges with their ground state (22 atoms, 48 k-points, further k-points of its own for the field's response): 4.7 min on 4 vCPUs (Intel Xeon 6975P-C).", "r²SCAN single point with band energies, 2 runs (22 atoms, 45 k-points, bands at 49 k-points): 6 to 9 s each on 16 vCPUs.", "Together these used 23 vCPU-minutes."]}}